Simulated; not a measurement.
{"formula": "Zr2Pd3Cu", "space_group": "P4mm", "property": "plasma frequency and Fermi velocity", "method": {"name": "r²SCAN", "program": "The DFT code and BoltzTraP2 26.3.1", "known_error": "In our tests on 28 metals, its plasma frequencies missed the measured ones by 13% in the median and were mostly too high, most of all in the magnets Fe and FeSn, at 1.7 and 2.6 times the measured."}, "notes": ["BoltzTraP2 interpolated the bands from 192 irreducible k-points. The sums over the Fermi surface are at 300 K, without spin–orbit coupling. The plasma frequency is Drude's, unscreened. All electrons are taken to have one mean free path λ, which isn't calculated. Correlations that make electrons heavier are left out."], "values": {"plasma_frequency_eV": 4.0, "rms_fermi_velocity_1e5_m_per_s": 5.83, "resistivity_times_mean_free_path_1e-16_ohm_m2": 18.5, "lowest_plasma_frequency_eV": 3.32, "highest_plasma_frequency_eV": 4.3, "resistivity_times_mean_free_path_along_best_axis_1e-16_ohm_m2": 15.8, "resistivity_times_mean_free_path_along_worst_axis_1e-16_ohm_m2": 27.9}, "structure": {"cell": {"a": 3.435, "c": 8.52}, "sites": [["Zr", "1a", 0, 0, 0], ["Zr", "1b", 0.5, 0.5, 0.4996], ["Pd", "1a", 0, 0, 0.3227], ["Pd", "1a", 0, 0, 0.6605], ["Pd", "1b", 0.5, 0.5, 0.8474], ["Cu", "1b", 0.5, 0.5, 0.17]], "relaxed_in": "r²SCAN", "starting_structure": "a calculated one from the Open Quantum Materials Database"}, "ground_state": {"method": "r²SCAN", "program": "dft", "energy_above_hull_meV_per_atom": 0, "magnetic_order": "none"}, "notes_on_the_results": {"notes": ["The plasma frequency is 4.30 eV in the ab plane and 3.32 along c, with a root mean square of 4.00. On their own k-mesh, these sums have 0.30 states per eV and atom at the Fermi level.", "The resistivity times λ is 15.8 × 10⁻¹⁶ Ω m² in the ab plane and 27.9 along c, with a harmonic mean of 18.5."]}, "run_times": {"this_property": ["r²SCAN single point with band energies, 3 runs (6 atoms, 432 k-points): from 16 s (bands at 84 k-points) to 39 s (bands at 320 k-points) on 4 vCPUs (AMD EPYC), summing to 78 s.", "BoltzTraP2, band interpolation and Boltzmann transport, 2 runs (6 atoms, 3 bands): 3 s (84 irreducible k-points) and 3 s (192 irreducible k-points) on 4 vCPUs (AMD EPYC).", "Together these used 5.6 vCPU-minutes."]}}